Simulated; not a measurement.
{"formula": "C16H15BrN2O2", "space_group": "Cc", "property": "orbital make-up of the electronic states", "method": {"name": "r²SCAN+rVV10, with Löwdin's projections of the states", "program": "our DFT code", "known_error": "In our tests on 61 crystals, our DFT code and VASP agreed within 0.05 eV on a centre and 1 point on a share nine times in ten, but another choice of orbitals often changes a share by 10 to 60% of itself, and typically moves a centre by 0.1 eV, or by 0.3 for an early metal's d and 0.7 for a metal's p."}, "notes": ["Our DFT code projects the states on free atoms' orbitals, made orthogonal by Löwdin's method, and our own script averages over energy, so counts and shares are approximate.", "A shell's centre is the mean energy of the middle 80% of its filled states, over all its element's atoms, and its marks are the means around their 10% and 90% points. Its count includes its share of the bonds, so a formally empty shell has one too.", "Energies are from the valence-band top, and states are counted down to −12 eV. A shell may have gaps between its marks, so its centre is a mean and needn't be a level. Weight in a distant band can pull a mark far out, and the centre too.", "The shares of the highest filled and the lowest empty state are means over any states that are degenerate with them. Those within 0.3 eV can differ, since a flatter band nearby can outweigh that state.", "The rest of the states lies in shells that aren't named, such as most elements' outer s, or in no orbital, as between the atoms.", "These states are calculated without spin–orbit coupling, which would split Br 4p."], "caution": "Some of these results are doubtful; see the notes after them.", "structure": {"cell": {"a": 4.302, "b": 24.307, "c": 12.995, "beta": 97.42}, "sites": [["C", "4a", 0, 0.0015, 0], ["C", "4a", -0.0328, 0.349, 0.6636], ["C", "4a", -0.001, 0.0961, 0.9252], ["C", "4a", 0.1477, 0.462, 0.6528], ["C", "4a", 0.1436, 0.3688, 0.5833], ["C", "4a", 0.1918, 0.1306, 0.3126], ["C", "4a", 0.2406, 0.4836, 0.1505], ["C", "4a", 0.2317, 0.4244, 0.5784], ["C", "4a", 0.2291, 0.3319, 0.5104], ["C", "4a", 0.225, 0.1757, 0.4888], ["C", "4a", 0.4174, 0.4656, 0.0744], ["C", "4a", 0.4104, 0.4429, 0.5001], ["C", "4a", 0.3987, 0.3491, 0.4333], ["C", "4a", 0.4034, 0.1467, 0.4109], ["C", "4a", 0.4345, 0.1916, 0.5876], ["C", "4a", 0.4632, 0.0565, 0.2336], ["H", "4a", 0.0208, 0.3901, 0.9456], ["H", "4a", 0.039, 0.3449, 0.1276], ["H", "4a", 0.0854, 0.3257, 0.8895], ["H", "4a", 0.0317, 0.0977, 0.328], ["H", "4a", 0.139, 0.0139, 0.4422], ["H", "4a", 0.127, 0.2817, 0.0715], ["H", "4a", 0.0325, 0.1497, 0.5075], ["H", "4a", 0.0589, 0.1662, 0.2806], ["H", "4a", 0.1118, 0.2122, 0.4514], ["H", "4a", 0.1771, 0.4556, 0.2093], ["H", "4a", 0.1592, 0.2894, 0.5154], ["H", "4a", 0.2469, 0.0423, 0.8405], ["H", "4a", 0.2338, 0.1108, 0.8033], ["H", "4a", 0.3046, 0.2137, 0.6414], ["H", "4a", 0.4941, 0.4231, 0.0742], ["O", "4a", 0.3902, 0.0256, 0.3019], ["O", "4a", 0.3989, 0.1994, 0.1747], ["N", "4a", 0.1702, 0.0811, 0.8506], ["N", "4a", 0.3733, 0.1111, 0.2319], ["Br", "4a", -0.0052, 0.2035, 0.8341]], "relaxed_in": "r²SCAN+rVV10", "starting_structure": "a measured one from the Crystallography Open Database"}, "values": {"filled_shells": {"C 2p": {"electrons_per_atom": 2.7, "centre_eV": -5.55, "lower_mark_eV": -9.7, "upper_mark_eV": -2.2}, "H 1s": {"electrons_per_atom": 0.7, "centre_eV": -5.9, "lower_mark_eV": -10.1, "upper_mark_eV": -3.1}, "O 2p": {"electrons_per_atom": 4.6, "centre_eV": -3.85, "lower_mark_eV": -7.3, "upper_mark_eV": -1.5}, "N 2p": {"electrons_per_atom": 3.5, "centre_eV": -6.05, "lower_mark_eV": -10.5, "upper_mark_eV": -1.5}, "Br 4p": {"electrons_per_atom": 5.0, "centre_eV": -3.12, "lower_mark_eV": -6.1, "upper_mark_eV": -1.7}}, "shares_within_0.3_eV_of_the_valence_band_top_percent": {"C 2p": 62, "N 2p": 19, "O 2p": 11, "Br 4p": 7, "the rest": 2}, "shares_within_0.3_eV_of_the_conduction_band_bottom_percent": {"C 2p": 78, "O 2p": 11, "N 2p": 7, "the rest": 4}, "shares_of_the_highest_filled_state_percent": {"C 2p": 63, "N 2p": 19, "O 2p": 11, "Br 4p": 6, "the rest": 1}, "shares_of_the_lowest_empty_state_percent": {"C 2p": 79, "O 2p": 9, "N 2p": 8, "the rest": 4}}, "ground_state": {"method": "r²SCAN+rVV10", "program": "our DFT code", "energy_above_hull_meV_per_atom": 175, "magnetic_order": "none"}, "notes_on_the_results": {"notes": ["What a shell has below the lowest energy that is counted, as in the 2s bands of N, O and F, is left out, so its count can be short. That limit may run through a band here, so the marks and centres of H 1s and N 2p may depend on it.", "The remaining notes are on the crystal's structure and ground state.", "Its volume ends 7% smaller than in the measured structure from which it began. The calculation leaves out thermal and zero-point expansion.", "In our tests on crystals of molecules, so narrow a gap in r²SCAN+rVV10 was typically 25 to 40% narrower than HSE06's, which may itself be too narrow."]}, "run_times": {"this_property": ["Our DFT code, r²SCAN+rVV10 single point with density of states (72 atoms, 108 k-points, 845-point k-mesh for the density of states): 21 min on 16 vCPUs (Intel Xeon)."]}}